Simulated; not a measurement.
{"formula": "Ba3SrPd2", "space_group": "C2/m", "property": "relaxed structure and formation energy", "method": {"name": "r²SCAN+rVV10", "program": "dft", "known_error": "On layered crystals in our tests, it missed measured formation enthalpies by 0.08 eV per atom and volumes by 1.9% on average. Its competing phases and elements may have used any of our builds. Put on one zero, their energies agreed within 0.13 meV per atom in nine of ten, but about one magnetic run in fifty ended in another state."}, "notes": ["A learned potential took the relaxation's first steps, and DFT finished it. No distortion of lower symmetry was looked for, except any that an order of spins or orbitals brings, so the crystal may be unstable against one.", "The hull is built from a list of measured and predicted phases of these elements, in the same method. Most of those were relaxed by a learned potential and then loosely by DFT, which in a few left the potential's cell as it was.", "In our tests the cohesive energies of 22 transition metals missed by 0.4 eV per atom on average, and a compound carries its elements' errors in proportion.", "The states at the Fermi level are averaged over about 0.1 eV.", "A label such as Ba1 counts that element's sites, in the structure's order.", "Our list of phases has no other structure of this formula, so none was compared."], "structure": {"cell": {"a": 19.542, "b": 4.538, "c": 14.74, "beta": 127.77}, "sites": [["Ba", "4i", 0.0603, 0, 0.1949], ["Ba", "4i", 0.1845, 0, 0.555], ["Ba", "4i", 0.3094, 0, 0.9431], ["Sr", "4i", 0.4405, 0, 0.3042], ["Pd", "4i", 0.124, 0, 0.8715], ["Pd", "4i", 0.3743, 0, 0.6244]], "relaxed_in": "r²SCAN+rVV10", "before_relaxation": {"source": "a calculated one from the Alexandria database", "space_group": "C2/m", "cell": {"a": 19.764, "b": 4.619, "c": 14.831, "beta": 127.37}, "sites": [["Ba", "4i", 0.0606, 0, 0.1949], ["Ba", "4i", 0.1855, 0, 0.5567], ["Ba", "4i", 0.3105, 0, 0.944], ["Sr", "4i", 0.4411, 0, 0.3039], ["Pd", "4i", 0.1237, 0, 0.8694], ["Pd", "4i", 0.3748, 0, 0.6236]]}}, "values": {"formation_energy_eV_per_atom": -0.407, "energy_above_hull_meV_per_atom": 15, "cohesive_energy_eV_per_atom": 3.33, "band_gap_eV": 0.0, "states_at_fermi_level_per_eV_per_atom": 0.44, "unenhanced_sommerfeld_coefficient_mJ_per_K2_per_mol_of_atoms": 1.04, "density_g_per_cm3": 4.58, "volume_Å3_per_atom": 43.05, "magnetic_order": "none", "dimensions_of_bonding": 2, "is_polar": false, "nearest_neighbours_Å": {"Sr–Pd": 3.07, "Ba–Pd": 3.09}, "neighbours": {"Ba1": "3 Pd (1 at 3.10 and 2 at 3.12 Å)", "Ba2": "3 Pd (2 at 3.12 and 1 at 3.19 Å)", "Ba3": "3 Pd (1 at 3.09 and 2 at 3.16 Å)", "Sr": "3 Pd (2 at 3.07 and 1 at 3.09 Å)", "Pd1": "2 Sr at 3.07 Å and 4 Ba (1 at 3.09, 1 at 3.10 and 2 at 3.16 Å)", "Pd2": "1 Sr at 3.09 Å and 5 Ba (4 at 3.12 and 1 at 3.19 Å)"}, "lowest_mixture_of_other_formulas": [{"formula": "Ba2Pd", "space_group": "R3m", "share_of_atoms": 0.625, "formation_energy_eV_per_atom": -0.415, "structure_is_from": "OQMD"}, {"formula": "Sr3Pd2", "space_group": "R-3", "share_of_atoms": 0.208, "formation_energy_eV_per_atom": -0.512, "structure_is_by_analogy": true}, {"formula": "Ba2SrPd", "space_group": "Immm", "share_of_atoms": 0.167, "formation_energy_eV_per_atom": -0.337, "structure_is_from": "Alexandria"}], "energy_above_that_mixture_meV_per_atom": 15}, "notes_on_the_results": {"notes": ["The strongest bonds, judged by their lengths, form layers, and the shortest contact between those is Ba–Ba at 4.65 Å.", "The formation energy is relative to bcc Ba, fcc Sr (ferromagnetic in r²SCAN+rVV10, unlike the real metal; the moments lower that metal by about 8 meV per Sr atom) and fcc Pd (ferromagnetic in r²SCAN+rVV10, unlike the real metal; the moments lower that metal by about 10 meV per Pd atom).", "The relaxed crystal is itself among the listed phases, one from Alexandria.", "No lower state came from starting with parallel spins."]}, "run_times": {"relaxation_and_ground_state": ["The learned potential PET-MAD, first guess at the structure, which DFT may not use (12 atoms): 10 s on 4 vCPUs (AMD EPYC).", "r²SCAN+rVV10 single point (12 atoms, 20 k-points, spin-polarised): 65 s on 4 vCPUs (AMD EPYC).", "r²SCAN+rVV10 single point, 3 runs (12 atoms, 81 k-points, light settings): from 8 s to 36 s (spin-polarised) on 16 vCPUs (AMD EPYC), summing to 60 s.", "r²SCAN+rVV10 relaxation, 2 runs (12 atoms): 19 s (80 k-points, 6 steps) and 21 s (225 k-points, 2 steps) on 16 vCPUs (AMD EPYC).", "r²SCAN+rVV10 single point with band energies (12 atoms, 96 k-points, bands at 156 k-points): 23 s on 16 vCPUs (AMD EPYC).", "Together these used 38 vCPU-minutes."]}}